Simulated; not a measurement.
{"formula": "KMoO(P2O7)", "space_group": "P2_1/c", "property": "orbital make-up of the electronic states", "method": {"name": "r²SCAN+U (U = 2.7 eV on Mo), with Löwdin's projections of the states", "program": "our DFT code", "known_error": "In our tests on eleven compounds of Cr to Ni, VASP's U, which acts on other orbitals than our DFT code's, gave the d states 1 to 9 points more of the valence edge, in one made the lowest empty state another band's, and moved the d states' centre up by up to 0.4 eV and the anion's p down by up to 0.6 in the five where those were compared, while another choice of orbitals often changes a share by 10 to 60% of itself."}, "notes": ["Our DFT code projects the states on free atoms' orbitals, made orthogonal by Löwdin's method, and our own script averages over energy, so counts and shares are approximate.", "A shell's centre is the mean energy of the middle 80% of its filled states, over all its element's atoms, and its marks are the means around their 10% and 90% points. Its count includes its share of the bonds, so a formally empty shell has one too.", "What a shell has below the lowest energy that is counted, as in the 2s bands of N, O and F, is left out, so its count can be short.", "Energies are from the valence-band top, and states are counted down to −12 eV, or −17 for K 3p. A shell may have gaps between its marks, so its centre is a mean and needn't be a level. Weight in a distant band can pull a mark far out, and the centre too.", "The U lowers the filled states of the shell that it acts on and raises the empty ones, so these figures depend on its size.", "The shares of the highest filled and the lowest empty state are means over any states that are degenerate with them. Those within 0.3 eV can differ, since a flatter band nearby can outweigh that state.", "The rest of the states lies in shells that aren't named, such as most elements' outer s, or in no orbital, as between the atoms. Most metals' empty p shells aren't projected on, so their neighbours' counts and shares take in part of that weight.", "The remaining notes are on the crystal's structure and ground state.", "The gap in r²SCAN+U may be too narrow, but a U on Mo or W can also open a gap in a crystal that is really a metal.", "r²SCAN+U can choose the wrong magnetic order, or give one to a crystal that really has none.", "A U can give moments to a compound with one d electron that really has none, as it does the metal SrVO₃, and VO₂, whose ions really pair."], "caution": "The crystal's structure or ground state is in some doubt; see the notes after the results.", "structure": {"cell": {"a": 5.087, "b": 11.756, "c": 12.546, "beta": 112.85}, "sites": [["K", "4e", 0.1743, 0.1325, 0.449], ["Mo", "4e", 0.4064, 0.1191, 0.1669], ["P", "4e", 0.1118, 0.0638, 0.865], ["P", "4e", 0.1168, 0.6936, 0.8516], ["O", "4e", 0.0418, 0.2116, 0.1147], ["O", "4e", 0.0693, 0.1749, 0.7854], ["O", "4e", 0.1451, 0.5868, 0.9179], ["O", "4e", 0.1864, 0.5289, 0.6457], ["O", "4e", 0.2417, 0.5283, 0.3155], ["O", "4e", 0.2989, 0.1052, 0.9833], ["O", "4e", 0.407, 0.7369, 0.8571], ["O", "4e", 0.4904, 0.133, 0.3094]], "relaxed_in": "r²SCAN+U (U = 2.7 eV on Mo)", "starting_structure": "a measured one from the Crystallography Open Database"}, "values": {"filled_shells": {"K 3p": {"electrons_per_atom": 6.0, "centre_eV": -11.61, "lower_mark_eV": -11.7, "upper_mark_eV": -11.5}, "Mo 4d": {"electrons_per_atom": 3.5, "centre_eV": -4.47, "lower_mark_eV": -7.6, "upper_mark_eV": -0.6}, "P 3p": {"electrons_per_atom": 1.1, "centre_eV": -6.08, "lower_mark_eV": -9.5, "upper_mark_eV": -2.8}, "O 2p": {"electrons_per_atom": 5.0, "centre_eV": -3.7, "lower_mark_eV": -7.5, "upper_mark_eV": -1.4}}, "shares_within_0.3_eV_of_the_valence_band_top_percent": {"O 2p": 50, "Mo 4d": 45, "P 3p": 1, "the rest": 4}, "shares_within_0.3_eV_of_the_conduction_band_bottom_percent": {"Mo 4d": 59, "O 2p": 33, "P 3p": 2, "the rest": 6}, "shares_of_the_highest_filled_state_percent": {"O 2p": 53, "Mo 4d": 43, "P 3p": 1, "the rest": 3}, "shares_of_the_lowest_empty_state_percent": {"Mo 4d": 60, "O 2p": 32, "P 3p": 2, "the rest": 6}}, "ground_state": {"method": "r²SCAN+U", "program": "our DFT code", "energy_above_hull_meV_per_atom": 0, "magnetic_order": "antiferromagnetic"}, "notes_on_the_results": {"notes": ["The highest energy at which K 3p holds most of the states is −11.49 eV, and the next band begins 0.55 eV above that.", "The remaining notes are on the crystal's structure and ground state.", "The electrons with a U may settle in several states, and this is the lowest that a search found in this cell."]}, "run_times": {"this_property": ["Our DFT code, r²SCAN+U single point with density of states (96 atoms, 3×3×3 k-mesh, 150-point k-mesh for the density of states, spin-polarised): 21 min on 16 vCPUs (AMD EPYC)."]}}